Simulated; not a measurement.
{"formula": "Ba2HoTaO6", "space_group": "Fm-3m", "property": "large polarons", "method": {"name": "r²SCAN, by Fröhlich's model and Feynman's solution of it, from the band masses, the Born charges and the vibrations at Γ", "program": "our DFT code", "known_error": "In our tests on six simple semiconductors and halides, the electrons' coupling lay within 20% of the value that follows from measurements in five (listed by Devreese, arXiv:cond-mat/0004497) and was half of it in CuCl (whose measured phonon we took from memory), and holes, edges of d or f bands and compounds of Pb, Bi or Po weren't tested; none of those tests used our PAW files with 4f in the core."}, "notes": ["Spin–orbit coupling is left out. Where an edge is made of the levels of Ta, other than s levels, it can change that carrier's mass severalfold, and the other values change with the mass.", "With 4f held in the core, the band edges are those of the other electrons, and the real crystal may have a 4f level between them.", "Masses are in electron masses, at the polar phonons' energy from each band edge, and α is the Fröhlich coupling. The model leaves out short-range forces, which can trap a carrier whatever its α.", "The remaining notes are on the crystal's structure and ground state.", "Ho is calculated as trivalent, with its 4f electrons held in the core, so their moment and levels are left out. Its PAW file is pslibrary's, regenerated with an added f projector that was set by agreement with VASP.", "The gap in r²SCAN is usually too narrow, but the 4f levels that are left out, above all Pr's and Tb's, can really lie inside a wide gap, and make the real one narrower still.", "With spin–orbit coupling a gap in r²SCAN is usually too narrow, so it needn't be nearer the real one than the gap without.", "The ground state's values with spin–orbit coupling are our DFT code's without it, plus the changes that VASP finds in r²SCAN, since our DFT code can't add it with our PAW files that hold 4f electrons in the core."], "caution": "Some of these results are doubtful; see the notes after them.", "structure": {"cell": {"a": 8.438}, "sites": [["Ba", "8c", 0.25, 0.25, 0.25], ["Ho", "4a", 0, 0, 0], ["Ta", "4b", 0.5, 0.5, 0.5], ["O", "24e", 0.2637, 0, 0]], "relaxed_in": "r²SCAN", "starting_structure": "a calculated one from the Materials Project"}, "values": {"electron_frohlich_coupling": null, "electron_polaron_binding_meV": null, "electron_polaron_mass_m_e": null, "hole_frohlich_coupling": null, "hole_polaron_binding_meV": null, "hole_polaron_mass_m_e": null, "mean_longitudinal_polar_phonon_meV": null}, "ground_state": {"method": "r²SCAN", "program": "our DFT code", "energy_above_hull_meV_per_atom": 0, "magnetic_order_without_4f_moments": "none"}, "notes_on_the_results": {"notes": ["A vibration at Γ is imaginary, at 63i cm⁻¹, so the crystal would distort. That vibration's kinetic energy is 100% O.", "ε∞ is 4.27. What follows is for the undistorted crystal, and leaves out any vibration that stays imaginary with the long wave's own field. By the others, 1/ε∞ − 1/ε₀, as a mean over directions, is 0.211. The longitudinal polar modes that screen most lie between 47 and 86 meV. Of all this, only ε∞ counts as a value.", "Electrons, at Γ: the conductivity mass is 0.65, and α uses ⟨√m⟩² = 0.78, over 3 bands. Summed over the polar modes, α is 2.81, and with a mean phonon of 62 meV the length √(ħ/2mω) is 8.9 Å. The polaron is bound by 182 meV, and its mass is 1.3. With the band's anisotropy, the coupling is taken to add to the polaron's mass as α = 3.09 would in a round band. The bands' mixing, which is left out, would make the polaron heavier. By direction and band, the masses run from about 0.41 to 5.4 or more, so one mass stands for them only roughly. None of these numbers for the electrons counts as a value, since the crystal would distort.", "Holes, at Γ: the conductivity mass is 2.1, and α uses ⟨√m⟩² = 2.1, over 3 bands. Summed over the polar modes, α is 4.64, and with a mean phonon of 62 meV the length √(ħ/2mω) is 5.4 Å. The polaron is bound by 310 meV, and its mass is 7.9. The bands' mixing, which is left out, would make the polaron heavier. By direction and band, the masses run from about 1.0 to 16 or more, so one mass stands for them only roughly. So heavy a carrier, with so short a length, may really be a small polaron, which this model doesn't describe. None of these numbers for the holes counts as a value, since the crystal would distort.", "The remaining notes are on the crystal's structure and ground state.", "The ground state's band edges weren't searched for again with spin–orbit coupling, so its gap with that may be too wide."]}, "run_times": {"this_property": ["Our DFT code, r²SCAN DFPT Γ-point phonons, permittivity and Born charges with their ground state (10 atoms, 4×4×4 k-mesh, 4×4×4 k-mesh for the field's response in a reduced basis, 8×8×8 k-mesh for the sum of the electric susceptibility): 6.1 min on 4 vCPUs (Intel Xeon).", "Our DFT code, r²SCAN single point with band energies (10 atoms, 4×4×4 k-mesh, bands at 49 k-points): 16 s on 4 vCPUs (Intel Xeon).", "Together these used 25 vCPU-minutes."]}}